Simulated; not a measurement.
{"series": "Selective deposition: a molecule's loss from a layer of HCOOH [formic acid] on each surface, by H₂ [hydrogen]", "what_changes": "the surface", "about": "These values are gathered from the members' own records, and the series may have further members that aren't given here. A pair of members is compared in the methods that have both. The methods disagree on it if two put it in opposite orders, each by more than any stated margin, and it's otherwise too close to tell if one is within that margin. Signs are counted likewise. A percentage is null where the mean size is within the margin. Agreement between methods doesn't show that they're right.", "quantities": [{"quantity": "the energy of the fastest reaction's top, from the reactants, in eV", "methods_and_checks": ["Each member is the first loss from one small, full layer, of a molecule from its better-held half (or of the nearest pairs, for a disulfide). A molecule's going back as it came is left out of the losses by heat. Which sorts were searched depends on what lies near those molecules, such as a proton of the face's, so a difference between members may be their packings' doing. A lower path, or another reaction altogether, may exist. Plane-wave PAW DFT on slabs in the DFT code. Learned potentials proposed the structures, r²SCAN+rVV10 converged them, and any other method is a single point on those. Energies have no zero-point terms. The fastest of the searched reactions is taken for each member, by transition-state theory at 250 °C and 10 Pa, so its sort can change along the series. No rate can exceed the gas's collisions with a site. A star marks what is bound to the surface, and an amorphous face is one small patch, whose sites may not be typical. A product can fall back until its by-product leaves, or until a further step uses it up, which is assumed to take a second. An H atom that splits off an arriving molecule on a metal is assumed not to return. This method's transition states missed our check against measurements: r²SCAN+rVV10 put 18 of 19, mostly of small molecules on silicon and metals, lower against the gas than experiments do, and was off by 0.38 eV on average (76% of their mean size, or 3.7 decades in a rate at 250 °C), and rev-vdW-DF2 by 0.30 eV (59%). A second check judged r²SCAN+rVV10's mean errors by pass marks that we fixed beforehand. Its measurements are mostly of small molecules, and its desorptions mostly of weakly bound ones, near 200 K. The 55 free-energy barriers to desorption from metals were 22% off, mostly too high, which passes, but is no better than guessing one value for all (rev-vdW-DF2 was 30% off, mostly too low, and misses). Without Au and Ag r²SCAN+rVV10's error is 32%, which would miss. The 31 on bare oxides and graphite were 18% off, which passes (rev-vdW-DF2 was 29% off, and misses). The 20 prefactors of desorption were 1.5 decades off, mostly too high, which only just passes, but is no better than guessing one value for all. The 16 free-energy barriers to a first reaction on metals were 26% off, mostly too low, which misses (rev-vdW-DF2 was 26% off, mostly too low, and misses). The 14 free-energy barriers to a layer's decomposition on metals were 51% off, mostly too high, which misses, and is no better than guessing one value for all (rev-vdW-DF2 was 50% off, and misses). The worst was four times too high, in a perfect layer that left its fragments no free site, and 3 more layers gave no value. The 10 chances that a precursor reacts at a collision were 4.2 decades off, too high in 8, which misses, and is no better than guessing one value for all (rev-vdW-DF2 was 4.0 decades off, too high in 8, and misses). About half of those references are our estimates from the dose that saturates a face, whereas the calculation is for its best site. The 12 chances that H₂ or CH₄ reacts at a collision with a metal were 1.6 decades off, too high in 12, which passes (rev-vdW-DF2 was 1.0 decades off, too high in 10, and passes). The 43 full layers' densities were 27% off, which misses. On metals the outcome was right for 42 of 43 molecules that react on heating, and 18 of 27 that leave whole, which misses. Another 5 of its slowest cases hadn't ended. No rate was checked for a precursor of Mo, Ru or Hf, on a native oxide, or for any precursor on a layer. These are calculated steps on ideal slabs, and no forecast of whether or where a film grows, even where the methods agree. A rule that we built on such steps called 22 of 50 published cases of selective deposition rightly (44%), where always saying “no selectivity” gets 25."], "members": [{"member": "amorphous Al₂O₃ with 7.2 OH per nm²", "note": "CHO₂* + H₂ → HCOOH + H*. In r²SCAN+rVV10 its products lie 0.83 eV above that top, which can matter more to its rate. The layer is crowded, in that its weakest molecule gains 0.6 eV less than a lone one in r²SCAN+rVV10. Any one molecule's loss can relieve that, so a fast loss may only thin the layer.", "rev-vdW-DF2": 1.42, "optB88-vdW": 1.43, "HSE06-D3(BJ)": 1.4, "ωB97M-V": 1.61}, {"member": "amorphous SiO₂ with 4.1 OH per nm²", "note": "CHO₂* + H₂ → HCOOH + H*. The layer is crowded, in that its weakest molecule gains 0.6 eV less than a lone one in r²SCAN+rVV10. Any one molecule's loss can relieve that, so a fast loss may only thin the layer.", "r²SCAN+rVV10": 0.99, "rev-vdW-DF2": 1.05, "optB88-vdW": 1.13, "HSE06-D3(BJ)": 1.06, "ωB97M-V": 1.19}, {"member": "amorphous Si₃N₄ with 4.3 NH₂ and 4.3 NH per nm²", "note": "CHO₂* + H₂ → HCOOH + H*. The layer is crowded, in that its weakest molecule gains 0.3 eV less than a lone one in r²SCAN+rVV10. Any one molecule's loss can relieve that, so a fast loss may only thin the layer.", "r²SCAN+rVV10": 1.89, "rev-vdW-DF2": 1.84, "optB88-vdW": 1.91, "HSE06-D3(BJ)": 1.87, "ωB97M-V": 2.09}, {"member": "bare Mo(110)", "note": "CHO₂* + H₂ → HCOOH + H*. Its saddle is very loose, or another motion's. In r²SCAN+rVV10 its products lie 0.39 eV above that top, which can matter more to its rate. Its cell is the wider one.", "r²SCAN+rVV10": 1.36, "optB88-vdW": 1.45}, {"member": "bare Ru(0001)", "note": "CHO₂* + H₂ → HCOOH + H*. In r²SCAN+rVV10 its products lie 0.55 eV above that top, which can matter more to its rate. Its cell is the wider one. ", "rev-vdW-DF2": 0.62, "optB88-vdW": 0.72}, {"member": "bare TiN(100)", "note": "CHO₂* + H₂ → HCOOH + H*. A stretch of its way has no located saddle, and a higher one may lie there. In r²SCAN+rVV10 its products lie 0.99 eV above that top, which can matter more to its rate. Its cell is the wider one.", "r²SCAN+rVV10": 1.88, "rev-vdW-DF2": 1.9, "optB88-vdW": 1.94}, {"member": "methylated amorphous SiO₂ (a model of SiOCH), with 2.8 Si–CH₃ and 1.4 OH per nm²", "note": "CHO₂* + H₂ → HCOOH + H*. The layer is crowded, in that its weakest molecule gains 0.4 eV less than a lone one in r²SCAN+rVV10. Any one molecule's loss can relieve that, so a fast loss may only thin the layer.", "r²SCAN+rVV10": 1.74, "rev-vdW-DF2": 1.68, "optB88-vdW": 1.76, "HSE06-D3(BJ)": 1.72, "ωB97M-V": 1.94}]}, {"quantity": "the fastest reaction's barrier from the bound molecule, in eV"}, {"quantity": "the fastest reaction's effective free-energy barrier G at 250 °C and 10 Pa, in eV, such that its rate for a site is (kT/h) exp(−G/kT)"}]}